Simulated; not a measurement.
{"material": "amorphous Mg₁O₀.₆₁N₀.₂₆ on monolayer WSe₂", "family": "amorphous insulators on monolayer channels", "design": {"channel": "WSe2", "host": "Mg", "guest": null, "share": 0.3, "nitrogen": 0.3}, "what": "one periodic stack of amorphous Mg₁O₀.₆₁N₀.₂₆ and monolayer WSe₂, with two interfaces", "formula": "Mg88W12H8N24O56Se24", "method": "A stack is periodic, with one perfect trigonal prismatic sheet of 12 formula units between the two faces of a film of the insulator. The film was melted and quenched alone by the learned potential PET-MAD, with every mass set to 25 u, and four hydrogens on each face, which extra anions balance (two H₂O in an oxide). Restraints kept it within 21 Å, the anions apart, and each hydrogen on an anion near its face. That potential, with D3's dispersion, laid the sheet on the film and set the stack's height. Then r²SCAN+rVV10 relaxed its atoms for up to about eight steps at Γ, and r²SCAN at one other k-point lined up the sheet and the film's middle by the potentials at their atoms. The insulator's edges are medians over 6 cells of the glass alone, which PET-MAD quenched and r²SCAN relaxed. They are from PBE0 with 1/ε∞ of exact exchange, in one snapshot of PET-MAD's zero-point and 300 K vibrations. The sheet is cut from the 2H crystal, as r²SCAN+rVV10 relaxes that. Its edges are the free sheet's in HSE06, each moved as spin–orbit coupling moves r²SCAN's. The code is our DFT code, but for the crystal, the spin–orbit shifts and the glass's ε∞, which are VASP's.", "check_against_measurements": {"summary": "This method failed its check, against 20 barriers for holes by photoemission on MoS₂ and WS₂ of one or more layers. A change of insulator was 1.31 eV off (root mean square), where 0.5 was allowed and predicting no change gives 1.28. The values were 1.0 eV off, and the worst, one each of TiO₂ and ZnO, 2.5 eV. Three changes of channel on silica were 0.95 eV off, against 0.57. Six conduction edges by internal photoemission were from 0.4 eV too low to 1.4 eV too high. These figures are from before hydrogen was tethered to the anions in the melt. The channel's gap, which the barrier for electrons subtracts, is unchecked, as are the density, the permittivity and the bonds.", "properties": {}}, "caveats": ["The barriers rest on the dipoles of the film's faces, which the potential and the assumed amount of hydrogen set, and the standard errors leave that out. The potential feels no long-range field, and nothing keeps a film unpolarised. So a stack's barriers are for the film's middle, between faces whose own can differ by 2 eV. An insulator that is grown on a sheet may meet it quite differently, and its screening of the sheet's gap isn't included.", "A stack has a gap if r²SCAN gives it over 0.3 eV at its one k-point. The others are averaged in, and the mean is unsound if they are the majority.", "By our own rule, a cell is partly crystallised if its cations' strongest Bragg peak is over half a perfect crystal's. Glassy ones have 0.15 to 0.4 of it, and some lie between.", "The hybrid's gaps of these glasses can miss those of real films by about 2 eV either way. Silica's is 9.9 eV against a measured 8.9 (Afanas'ev and Stesmans, 2000).", "The quick quench leaves defects in some films, such as molecules of water, or silicon with under four anions."], "this_stack": {"electron_barrier_ev": 1.432, "hole_barrier_ev": 0.059, "r2scan_gap_at_one_k_point_ev": 0.492}, "mean_of_all_stacks": {"electron_barrier_ev": 1.495, "hole_barrier_ev": -0.004, "percent_with_a_gap": 75.0}, "partly_crystallised": false, "strongest_bragg_peak_of_the_cations": 0.222, "closest_pair_across_without_hydrogen": {"atoms": "Se–Mg", "angstrom": 2.85}, "hydrogens_on_no_anion": 0, "oxygens_with_two_or_more_hydrogens": 0, "quench_ps": 15.0, "structure_from_learned_potential": {"lattice_angstrom": [[11.424, 0.0, 0.0], [-5.712, 9.894, 0.0], [0.0, 0.0, 27.151]], "sites_fractional": [["W", 0.1591, 0.6661, 0.0549], ["Se", 0.8259, 0.3337, 0.9944], ["Se", 0.828, 0.3351, 0.1177], ["W", 0.3279, 0.0023, 0.0561], ["Se", 0.9924, 0.6675, 0.9944], ["Se", 0.9949, 0.6661, 0.1175], ["W", 0.1601, 0.1679, 0.0566], ["Se", 0.8256, 0.8331, 0.9969], ["Se", 0.8282, 0.8342, 0.1196], ["W", 0.3267, 0.4989, 0.0564], ["Se", 0.9922, 0.1646, 0.9953], ["Se", 0.9948, 0.1694, 0.1181], ["W", 0.4938, 0.8341, 0.0571], ["Se", 0.1608, 0.499, 0.9943], ["Se", 0.1587, 0.4986, 0.1159], ["W", 0.4938, 0.3358, 0.056], ["Se", 0.1587, 0.9996, 0.9961], ["Se", 0.1613, 0.0009, 0.1176], ["W", 0.6615, 0.667, 0.0585], ["Se", 0.326, 0.333, 0.9945], ["Se", 0.3277, 0.3343, 0.1175], ["W", 0.8276, 0.001, 0.0578], ["Se", 0.4966, 0.6664, 0.998], ["Se", 0.4914, 0.6662, 0.1187], ["W", 0.6606, 0.1694, 0.0566], ["Se", 0.3286, 0.8355, 0.995], ["Se", 0.3242, 0.833, 0.1162], ["W", 0.8273, 0.5009, 0.0562], ["Se", 0.4946, 0.1694, 0.9949], ["Se", 0.4934, 0.1699, 0.117], ["W", 0.9928, 0.8322, 0.0571], ["Se", 0.661, 0.5031, 0.9956], ["Se", 0.6605, 0.4991, 0.1181], ["W", 0.9923, 0.3324, 0.0556], ["Se", 0.6615, 0.0011, 0.9964], ["Se", 0.6588, 0.0023, 0.1182], ["Mg", 0.8185, 0.855, 0.653], ["O", 0.8165, 0.4074, 0.6222], ["Mg", 0.6515, 0.7441, 0.2559], ["N", 0.6393, 0.8357, 0.4912], ["Mg", 0.3151, 0.0418, 0.3223], ["Mg", 0.2666, 0.6774, 0.6671], ["Mg", 0.8181, 0.5863, 0.624], ["Mg", 0.8395, 0.178, 0.3051], ["O", 0.6742, 0.1029, 0.2671], ["Mg", 0.8999, 0.1615, 0.5653], ["O", 0.819, 0.9748, 0.8942], ["N", 0.7079, 0.4263, 0.2384], ["Mg", 0.8061, 0.6821, 0.401], ["Mg", 0.1798, 0.6484, 0.5351], ["O", 0.5665, 0.0811, 0.881], ["Mg", 0.6796, 0.285, 0.8772], ["Mg", 0.7277, 0.6322, 0.7174], ["Mg", 0.921, 0.2234, 0.8021], ["O", 0.3914, 0.5873, 0.6734], ["Mg", 0.5701, 0.624, 0.4967], ["N", 0.5247, 0.2118, 0.6856], ["Mg", 0.8003, 0.4019, 0.793], ["Mg", 0.5165, 0.386, 0.6722], ["O", 0.531, 0.7788, 0.3581], ["N", 0.0707, 0.3129, 0.6148], ["O", 0.0398, 0.6602, 0.4942], ["Mg", 0.0545, 0.7833, 0.6106], ["Mg", 0.249, 0.3959, 0.6581], ["O", 0.2903, 0.1608, 0.7812], ["Mg", 0.1149, 0.9497, 0.6853], ["Mg", 0.4842, 0.0807, 0.8177], ["Mg", 0.0775, 0.1574, 0.4874], ["N", 0.2141, 0.9873, 0.604], ["Mg", 0.2508, 0.2492, 0.8394], ["Mg", 0.3222, 0.8014, 0.7732], ["Mg", 0.6809, 0.0471, 0.5008], ["N", 0.4435, 0.2315, 0.2924], ["O", 0.871, 0.879, 0.3992], ["Mg", 0.8324, 0.9344, 0.3386], ["Mg", 0.7414, 0.278, 0.6803], ["N", 0.4405, 0.8683, 0.6567], ["Mg", 0.4238, 0.3633, 0.5618], ["Mg", 0.1365, 0.1305, 0.6012], ["N", 0.0244, 0.4386, 0.4094], ["Mg", 0.8928, 0.9433, 0.7535], ["O", 0.7051, 0.11, 0.57], ["Mg", 0.533, 0.6196, 0.6216], ["Mg", 0.2181, 0.4054, 0.5567], ["N", 0.1415, 0.6617, 0.6091], ["Mg", 0.4722, 0.2588, 0.753], ["O", 0.8224, 0.2652, 0.8487], ["O", 0.9849, 0.9498, 0.4908], ["N", 0.8381, 0.7931, 0.2852], ["Mg", 0.0189, 0.9824, 0.2608], ["Mg", 0.7599, 0.5755, 0.2934], ["O", 0.7575, 0.1049, 0.673], ["Mg", 0.7335, 0.0701, 0.8677], ["Mg", 0.1852, 0.9641, 0.8025], ["O", 0.3732, 0.4365, 0.8245], ["O", 0.1565, 0.9176, 0.2765], ["N", 0.8919, 0.1544, 0.4858], ["Mg", 0.8407, 0.5707, 0.5075], ["Mg", 0.3036, 0.0999, 0.5293], ["O", 0.7115, 0.5947, 0.4677], ["O", 0.243, 0.6288, 0.3211], ["O", 0.0069, 0.3604, 0.3016], ["O", 0.8931, 0.7198, 0.5618], ["O", 0.5844, 0.2948, 0.8134], ["Mg", 0.6243, 0.2417, 0.276], ["Mg", 0.6907, 0.2776, 0.5703], ["Mg", 0.5631, 0.4727, 0.8146], ["Mg", 0.0935, 0.6447, 0.4264], ["Mg", 0.6468, 0.808, 0.7884], ["O", 0.9388, 0.5803, 0.3053], ["O", 0.4804, 0.57, 0.2716], ["O", 0.4401, 0.5559, 0.4348], ["O", 0.6592, 0.8143, 0.6029], ["O", 0.3997, 0.0077, 0.2139], ["O", 0.1352, 0.4687, 0.5115], ["O", 0.9284, 0.0188, 0.6013], ["Mg", 0.1067, 0.2565, 0.2851], ["Mg", 0.2772, 0.2521, 0.3882], ["N", 0.8707, 0.3088, 0.7432], ["Mg", 0.4062, 0.1592, 0.6222], ["O", 0.3418, 0.3003, 0.6332], ["Mg", 0.4127, 0.8973, 0.8887], ["O", 0.0312, 0.0656, 0.7034], ["O", 0.6491, 0.5558, 0.6474], ["Mg", 0.8216, 0.9459, 0.455], ["O", 0.5141, 0.9931, 0.7615], ["Mg", 0.0095, 0.46, 0.6142], ["N", 0.2019, 0.2005, 0.2339], ["O", 0.1958, 0.3746, 0.7269], ["Mg", 0.895, 0.4335, 0.3532], ["O", 0.2093, 0.0571, 0.3779], ["Mg", 0.3756, 0.8923, 0.476], ["O", 0.2619, 0.364, 0.3325], ["Mg", 0.5557, 0.9861, 0.2163], ["N", 0.939, 0.7599, 0.6709], ["Mg", 0.8413, 0.6898, 0.8224], ["O", 0.1624, 0.6353, 0.7314], ["N", 0.4763, 0.7646, 0.8915], ["O", 0.7787, 0.3744, 0.5069], ["O", 0.4405, 0.7038, 0.7739], ["O", 0.1695, 0.0765, 0.8761], ["Mg", 0.0583, 0.9273, 0.416], ["Mg", 0.382, 0.3668, 0.2775], ["Mg", 0.3667, 0.6592, 0.2618], ["N", 0.2095, 0.6575, 0.2235], ["Mg", 0.5622, 0.3265, 0.3545], ["Mg", 0.3388, 0.1339, 0.2307], ["N", 0.4657, 0.2732, 0.4232], ["Mg", 0.4245, 0.0045, 0.7018], ["Mg", 0.1557, 0.1996, 0.7505], ["O", 0.7828, 0.016, 0.7949], ["Mg", 0.9462, 0.3764, 0.4824], ["Mg", 0.4442, 0.6227, 0.8421], ["O", 0.2127, 0.8988, 0.7333], ["O", 0.3061, 0.724, 0.4342], ["Mg", 0.5098, 0.5969, 0.3449], ["N", 0.4955, 0.2341, 0.5534], ["O", 0.3092, 0.906, 0.8327], ["N", 0.6559, 0.6724, 0.8374], ["Mg", 0.0093, 0.7718, 0.3188], ["Mg", 0.6339, 0.9788, 0.6252], ["Mg", 0.0761, 0.5502, 0.2754], ["Mg", 0.2347, 0.4757, 0.4503], ["O", 0.3662, 0.8147, 0.539], ["Mg", 0.5673, 0.94, 0.3137], ["O", 0.1481, 0.2735, 0.4293], ["O", 0.8442, 0.5856, 0.764], ["Mg", 0.3187, 0.8664, 0.6008], ["Mg", 0.504, 0.7651, 0.5509], ["Mg", 0.8277, 0.8622, 0.5511], ["Mg", 0.9762, 0.0176, 0.8547], ["N", 0.4372, 0.9826, 0.3579], ["O", 0.5262, 0.4547, 0.7403], ["N", 0.7128, 0.8099, 0.7185], ["Mg", 0.6731, 0.7921, 0.8964], ["Mg", 0.382, 0.5104, 0.7493], ["Mg", 0.0629, 0.838, 0.5104], ["O", 0.9481, 0.0859, 0.2956], ["N", 0.6492, 0.5371, 0.3587], ["Mg", 0.347, 0.7796, 0.3644], ["Mg", 0.3645, 0.0699, 0.4167], ["Mg", 0.5056, 0.7528, 0.4299], ["Mg", 0.9528, 0.2222, 0.4118], ["Mg", 0.7061, 0.0774, 0.7425], ["O", 0.0106, 0.7429, 0.3931], ["O", 0.5503, 0.0718, 0.4601], ["Mg", 0.5772, 0.2587, 0.4816], ["O", 0.5396, 0.8313, 0.2512], ["Mg", 0.5204, 0.7739, 0.702], ["O", 0.7834, 0.0819, 0.3717], ["Mg", 0.6279, 0.1154, 0.3895], ["O", 0.2209, 0.2267, 0.5378], ["O", 0.7114, 0.2839, 0.3463], ["O", 0.2449, 0.962, 0.4765], ["O", 0.9792, 0.8842, 0.8057], ["N", 0.8004, 0.506, 0.8729], ["Mg", 0.0247, 0.6987, 0.7266], ["Mg", 0.2393, 0.844, 0.2315], ["Mg", 0.948, 0.1604, 0.6658], ["Mg", 0.0684, 0.4409, 0.7345], ["Mg", 0.5561, 0.4718, 0.425], ["N", 0.4346, 0.5474, 0.5554], ["Mg", 0.1557, 0.4515, 0.352], ["O", 0.0664, 0.1875, 0.8137], ["H", 0.637, 0.4181, 0.2139], ["H", 0.1763, 0.2218, 0.2004], ["H", 0.193, 0.6314, 0.1875], ["H", 0.7934, 0.4604, 0.2179], ["H", 0.189, 0.0515, 0.9075], ["H", 0.884, 0.5229, 0.8923], ["H", 0.7543, 0.5419, 0.8957], ["H", 0.4283, 0.7133, 0.9227]]}, "structure_after_r2scan": {"lattice_angstrom": [[11.424, 0.0, 0.0], [-5.712, 9.894, 0.0], [0.0, 0.0, 27.151]], "sites_fractional": [["W", 0.1321, 0.6462, 0.0551], ["Se", 0.7976, 0.3132, 0.9937], ["Se", 0.7994, 0.3134, 0.1173], ["W", 0.3004, 0.9816, 0.0557], ["Se", 0.9652, 0.647, 0.9944], ["Se", 0.9666, 0.6452, 0.1179], ["W", 0.1316, 0.147, 0.0562], ["Se", 0.798, 0.8125, 0.9959], ["Se", 0.7999, 0.8137, 0.1191], ["W", 0.2977, 0.4783, 0.0563], ["Se", 0.9645, 0.144, 0.9939], ["Se", 0.9665, 0.1481, 0.1181], ["W", 0.4653, 0.8129, 0.0565], ["Se", 0.1322, 0.4787, 0.9937], ["Se", 0.1295, 0.4771, 0.1164], ["W", 0.4655, 0.3144, 0.0551], ["Se", 0.1305, 0.9785, 0.9955], ["Se", 0.1335, 0.9802, 0.1179], ["W", 0.6329, 0.6465, 0.0577], ["Se", 0.2973, 0.3128, 0.994], ["Se", 0.3001, 0.3138, 0.1173], ["W", 0.8006, 0.9807, 0.0569], ["Se", 0.4662, 0.644, 0.997], ["Se", 0.4635, 0.6455, 0.1188], ["W", 0.6317, 0.1484, 0.0558], ["Se", 0.301, 0.8148, 0.994], ["Se", 0.2977, 0.8141, 0.1165], ["W", 0.7992, 0.4801, 0.0559], ["Se", 0.4658, 0.1482, 0.9936], ["Se", 0.4653, 0.1495, 0.1169], ["W", 0.9648, 0.8115, 0.0569], ["Se", 0.6332, 0.4823, 0.9945], ["Se", 0.632, 0.4785, 0.1177], ["W", 0.9642, 0.3111, 0.0551], ["Se", 0.6335, 0.9801, 0.9954], ["Se", 0.6318, 0.9815, 0.1176], ["Mg", 0.8279, 0.8624, 0.654], ["O", 0.8243, 0.4138, 0.6232], ["Mg", 0.6514, 0.744, 0.257], ["N", 0.647, 0.8404, 0.492], ["Mg", 0.3178, 0.0408, 0.3237], ["Mg", 0.2747, 0.6829, 0.667], ["Mg", 0.8245, 0.5924, 0.6238], ["Mg", 0.8403, 0.1796, 0.305], ["O", 0.6742, 0.1028, 0.2662], ["Mg", 0.9093, 0.1691, 0.5644], ["O", 0.8312, 0.9774, 0.8988], ["N", 0.7111, 0.428, 0.2374], ["Mg", 0.8069, 0.6818, 0.4004], ["Mg", 0.1851, 0.6543, 0.5348], ["O", 0.5726, 0.0877, 0.8814], ["Mg", 0.6959, 0.2907, 0.8762], ["Mg", 0.7409, 0.6453, 0.7164], ["Mg", 0.9278, 0.2321, 0.8068], ["O", 0.3998, 0.5936, 0.6742], ["Mg", 0.5763, 0.6279, 0.4966], ["N", 0.5335, 0.22, 0.6858], ["Mg", 0.8078, 0.4218, 0.7912], ["Mg", 0.5233, 0.3936, 0.6727], ["O", 0.535, 0.7782, 0.3569], ["N", 0.0778, 0.32, 0.6149], ["O", 0.0446, 0.6644, 0.4938], ["Mg", 0.0606, 0.789, 0.6094], ["Mg", 0.2546, 0.4021, 0.6583], ["O", 0.3002, 0.1676, 0.7827], ["Mg", 0.122, 0.9555, 0.6837], ["Mg", 0.4881, 0.0894, 0.8186], ["Mg", 0.0867, 0.1641, 0.4858], ["N", 0.2215, 0.9941, 0.6052], ["Mg", 0.2582, 0.2583, 0.8398], ["Mg", 0.3305, 0.8094, 0.7722], ["Mg", 0.6887, 0.0525, 0.5014], ["N", 0.4451, 0.2281, 0.2914], ["O", 0.868, 0.8773, 0.3985], ["Mg", 0.8316, 0.9349, 0.3382], ["Mg", 0.7494, 0.285, 0.6815], ["N", 0.448, 0.8751, 0.6576], ["Mg", 0.4291, 0.3673, 0.5614], ["Mg", 0.1449, 0.1372, 0.6012], ["N", 0.0252, 0.4419, 0.4086], ["Mg", 0.9025, 0.9567, 0.756], ["O", 0.7145, 0.1166, 0.5707], ["Mg", 0.5396, 0.6244, 0.6214], ["Mg", 0.2251, 0.412, 0.5564], ["N", 0.1481, 0.6673, 0.6092], ["Mg", 0.4816, 0.2662, 0.7531], ["O", 0.8426, 0.2642, 0.8606], ["O", 0.9953, 0.9569, 0.4876], ["N", 0.8408, 0.7942, 0.284], ["Mg", 0.0189, 0.9817, 0.2605], ["Mg", 0.7621, 0.577, 0.2924], ["O", 0.7666, 0.1136, 0.6752], ["Mg", 0.7401, 0.0691, 0.8717], ["Mg", 0.1924, 0.9683, 0.7998], ["O", 0.3802, 0.4454, 0.8259], ["O", 0.1612, 0.9189, 0.2758], ["N", 0.8995, 0.1596, 0.4855], ["Mg", 0.8455, 0.5745, 0.5074], ["Mg", 0.3093, 0.1019, 0.5304], ["O", 0.7149, 0.5951, 0.4672], ["O", 0.2457, 0.6282, 0.32], ["O", 0.0098, 0.3602, 0.3005], ["O", 0.8982, 0.7259, 0.5608], ["O", 0.5965, 0.3041, 0.8138], ["Mg", 0.6284, 0.2447, 0.2754], ["Mg", 0.6974, 0.2831, 0.5709], ["Mg", 0.5684, 0.4796, 0.8148], ["Mg", 0.0956, 0.6471, 0.426], ["Mg", 0.6543, 0.8152, 0.7891], ["O", 0.9416, 0.5817, 0.3041], ["O", 0.4819, 0.568, 0.2703], ["O", 0.4471, 0.5608, 0.4344], ["O", 0.6656, 0.8203, 0.6043], ["O", 0.393, 0.9989, 0.2089], ["O", 0.1415, 0.4748, 0.5113], ["O", 0.9356, 0.0257, 0.6019], ["Mg", 0.1086, 0.2558, 0.2845], ["Mg", 0.2807, 0.2544, 0.3879], ["N", 0.8739, 0.3164, 0.7483], ["Mg", 0.4138, 0.1663, 0.6227], ["O", 0.348, 0.3062, 0.6338], ["Mg", 0.4212, 0.903, 0.8869], ["O", 0.0398, 0.0717, 0.7038], ["O", 0.6564, 0.5631, 0.6481], ["Mg", 0.8284, 0.9511, 0.4551], ["O", 0.5202, 0.0031, 0.7626], ["Mg", 0.0163, 0.4656, 0.6135], ["N", 0.1976, 0.1922, 0.2327], ["O", 0.2019, 0.381, 0.7276], ["Mg", 0.8952, 0.4368, 0.3534], ["O", 0.2106, 0.0587, 0.3781], ["Mg", 0.3833, 0.8947, 0.476], ["O", 0.265, 0.3642, 0.331], ["Mg", 0.5523, 0.9841, 0.2169], ["N", 0.9457, 0.766, 0.6699], ["Mg", 0.8531, 0.7021, 0.8216], ["O", 0.17, 0.6407, 0.7316], ["N", 0.4942, 0.778, 0.8932], ["O", 0.7853, 0.3785, 0.5073], ["O", 0.4488, 0.7114, 0.7753], ["O", 0.1799, 0.0998, 0.8824], ["Mg", 0.0562, 0.9284, 0.4144], ["Mg", 0.3857, 0.3653, 0.2766], ["Mg", 0.3667, 0.655, 0.2607], ["N", 0.209, 0.6516, 0.2214], ["Mg", 0.5645, 0.3266, 0.3541], ["Mg", 0.3318, 0.1225, 0.2323], ["N", 0.468, 0.2731, 0.423], ["Mg", 0.4345, 0.0132, 0.7019], ["Mg", 0.1646, 0.2065, 0.7506], ["O", 0.7861, 0.0221, 0.7988], ["Mg", 0.9522, 0.3811, 0.4824], ["Mg", 0.4525, 0.6317, 0.8433], ["O", 0.2191, 0.9047, 0.7326], ["O", 0.311, 0.723, 0.4345], ["Mg", 0.5092, 0.5939, 0.3446], ["N", 0.502, 0.2388, 0.5538], ["O", 0.3134, 0.9109, 0.8328], ["N", 0.6656, 0.6781, 0.8379], ["Mg", 0.0114, 0.7724, 0.3182], ["Mg", 0.6424, 0.9873, 0.6262], ["Mg", 0.0768, 0.5477, 0.2748], ["Mg", 0.2428, 0.486, 0.45], ["O", 0.3726, 0.8185, 0.5395], ["Mg", 0.569, 0.9404, 0.3142], ["O", 0.1545, 0.2823, 0.428], ["O", 0.8553, 0.6007, 0.7629], ["Mg", 0.3256, 0.872, 0.6013], ["Mg", 0.5108, 0.77, 0.5513], ["Mg", 0.8281, 0.8659, 0.5521], ["Mg", 0.9893, 0.0277, 0.858], ["N", 0.4385, 0.9809, 0.3589], ["O", 0.5313, 0.4603, 0.7413], ["N", 0.7244, 0.8206, 0.7201], ["Mg", 0.6866, 0.7958, 0.8962], ["Mg", 0.3885, 0.5186, 0.7491], ["Mg", 0.0679, 0.8422, 0.5087], ["O", 0.9491, 0.0863, 0.2954], ["N", 0.6508, 0.5363, 0.3576], ["Mg", 0.3494, 0.7775, 0.3643], ["Mg", 0.3651, 0.0696, 0.4175], ["Mg", 0.5153, 0.7582, 0.4293], ["Mg", 0.9559, 0.2267, 0.4115], ["Mg", 0.7147, 0.088, 0.7453], ["O", 0.0119, 0.7442, 0.3923], ["O", 0.5574, 0.0748, 0.4605], ["Mg", 0.5822, 0.2611, 0.4817], ["O", 0.538, 0.8297, 0.2507], ["Mg", 0.5314, 0.7815, 0.7015], ["O", 0.7841, 0.0821, 0.3712], ["Mg", 0.6294, 0.1161, 0.3897], ["O", 0.227, 0.2319, 0.5377], ["O", 0.714, 0.2837, 0.3453], ["O", 0.2537, 0.9643, 0.478], ["O", 0.9902, 0.8956, 0.808], ["N", 0.8175, 0.5117, 0.8696], ["Mg", 0.0349, 0.7062, 0.7243], ["Mg", 0.2378, 0.8372, 0.2318], ["Mg", 0.9543, 0.1619, 0.6638], ["Mg", 0.0731, 0.4458, 0.7362], ["Mg", 0.5589, 0.4724, 0.4248], ["N", 0.4417, 0.5525, 0.5553], ["Mg", 0.1572, 0.4509, 0.3517], ["O", 0.0725, 0.1914, 0.8134], ["H", 0.6381, 0.4168, 0.2133], ["H", 0.1692, 0.2126, 0.1995], ["H", 0.1887, 0.624, 0.1856], ["H", 0.797, 0.465, 0.2167], ["H", 0.2102, 0.0705, 0.9102], ["H", 0.9016, 0.5295, 0.8888], ["H", 0.7711, 0.5495, 0.8913], ["H", 0.445, 0.7297, 0.9246]]}, "definitions": "The barrier for holes is the channel's valence edge less the insulator's, and that for electrons is the insulator's conduction edge less the channel's. By our own rule, the glass's valence edge passes over one filled level for every 20 anions, which in oxides usually puts it 0.2 to 0.7 eV under the highest, and with nitrogen can put it further. Its conduction edge passes over up to as many empty levels that are spread over fewer than ten atoms.", "run_times": ["r²SCAN and HSE06 on the channel in our DFT code, 2 runs (3 to 12 atoms): 24 to 45 s each on 16 vCPUs (AMD EPYC, Intel Xeon).", "melt, quench and vibrations of the glass with PET-MAD, 6 runs (140 atoms): 3,152 to 3,461 s each on 4 vCPUs (AMD EPYC).", "r²SCAN relaxation of the glass in our DFT code, 6 runs (140 atoms): 93 to 361 s each on 16 vCPUs (AMD EPYC).", "levels of the glass in our DFT code, once with HSE06 and twice with dielectric-dependent PBE0, 6 runs (140 atoms): 344 to 725 s each on 16 vCPUs (AMD EPYC, Intel Xeon).", "melt and quench of the film with PET-MAD, 16 runs (176 atoms): 1,293 to 3,544 s each on 4 vCPUs (AMD EPYC, Intel Xeon).", "relaxation of the sheet on the film with PET-MAD and D3, 16 runs (212 atoms): 464 to 1,231 s each on 4 vCPUs (AMD EPYC, Intel Xeon).", "r²SCAN+rVV10 relaxation of the stack in our DFT code, 16 runs (212 atoms): 99 to 237 s each on 16 vCPUs (AMD EPYC, Intel Xeon)."]}